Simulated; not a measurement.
{"formula": "Mg4FeO5", "space_group": "P-1", "property": "relaxed structure and formation energy", "method": {"name": "r²SCAN+U (U = 2.5 eV on Fe)", "program": "dft", "known_error": "On oxides and halides with a U in our tests, it missed measured formation enthalpies by 0.03 eV per atom and volumes by 1% on average. Its competing phases and elements may have used any of our builds. Put on one zero, their energies agreed within 0.13 meV per atom in nine of ten, but about one magnetic run in fifty ended in another state."}, "notes": ["A learned potential took the relaxation's first steps, and DFT finished it. No distortion of lower symmetry was looked for, except any that an order of spins or orbitals brings, so the crystal may be unstable against one.", "The hull is built from a list of measured and predicted phases of these elements, in the same method. Most of those were relaxed by a learned potential and then loosely by DFT, which in a few left the potential's cell as it was.", "The energies of the metals with a U, and of O₂, F₂ and Cl₂, each have a shift that is fitted to measured formation enthalpies.", "A label such as Mg1 counts that element's sites, in the structure's order.", "The crystal's structure is within 0.1 Å of space group Immm.", "The formation energy is relative to hcp Mg, Fe's fitted energy and O₂'s fitted energy.", "Its gap is called direct or indirect in the zone of the magnetic cell, which is twice as large as the crystal's primitive cell and folds its bands.", "In our tests on oxides, the gap in r²SCAN with a U missed measured ones by 0.5 eV on average, and was about as often too wide as too narrow.", "r²SCAN+U can choose the wrong magnetic order, or give one to a crystal that really has none.", "With a U, an order of the d orbitals can distort a crystal far more than it really does."], "caution": "Some of these results are doubtful; see the notes after them.", "values": {"formation_energy_eV_per_atom": -2.716, "energy_above_hull_meV_per_atom": 11, "band_gap_eV": 2.98, "gap_is_direct": false, "least_direct_gap_eV": 2.99, "density_g_per_cm3": 4.08, "volume_Å3_per_atom": 9.49, "magnetic_order": "antiferromagnetic", "kind_of_order_is_decided_in_this_method": true, "net_moment_μB_per_formula_unit": 0.0, "dimensions_of_bonding": 3, "is_polar": false, "nearest_neighbours_Å": {"Mg–O": 2.08, "Fe–O": 2.11}, "neighbours": {"Mg1": "6 O at 2.08 to 2.12 Å [MgO₆ octahedron]", "Mg2": "6 O at 2.09 to 2.14 Å [MgO₆ octahedron]", "Fe": "6 O (2 at 2.11, 2 at 2.13 and 2 at 2.20 Å) [FeO₆ octahedron]", "O1": "2 Fe at 2.11 Å and 4 Mg (2 at 2.12 and 2 at 2.14 Å)", "O2": "6 Mg (1 at 2.09, 3 at 2.11 and 2 at 2.12 Å)", "O3": "4 Mg at 2.08 to 2.12 Å and 2 Fe at 2.13 and 2.20 Å"}, "shortest_distances_of_other_pairs_Å": {"Mg–Mg": 2.97, "Mg–Fe": 2.97, "Fe–Fe": 2.99}, "lowest_mixture_of_other_formulas": [{"formula": "MgO", "space_group": "Fm-3m", "share_of_atoms": 0.733, "formation_energy_eV_per_atom": -3.047, "structure_is_from": "the Materials Project"}, {"formula": "MgFe2O4", "space_group": "P4_122", "share_of_atoms": 0.233, "formation_energy_eV_per_atom": -2.111, "structure_is_from": "the Materials Project"}, {"formula": "Fe", "share_of_atoms": 0.033}], "energy_above_that_mixture_meV_per_atom": 11}, "structure": {"cell": {"a": 2.99, "b": 4.23, "c": 7.914, "alpha": 105.17, "beta": 100.26, "gamma": 90.26}, "sites": [["Mg", "2i", 0.2042, 0.2018, 0.4023], ["Mg", "2i", 0.3981, 0.3965, 0.7982], ["Fe", "1a", 0, 0, 0], ["O", "1c", 0, 0.5, 0], ["O", "2i", 0.2015, 0.7006, 0.3992], ["O", "2i", 0.3845, 0.8921, 0.7909]], "relaxed_in": "r²SCAN+U (U = 2.5 eV on Fe)", "before_relaxation": {"source": "a calculated one from the Materials Project", "space_group": "Immm", "cell": {"a": 3.028, "b": 4.261, "c": 15.208}, "sites": [["Mg", "4i", 0, 0, 0.201], ["Mg", "4i", 0, 0, 0.3985], ["Fe", "2a", 0, 0, 0], ["O", "2d", 0.5, 0, 0.5], ["O", "4j", 0.5, 0, 0.1048], ["O", "4j", 0.5, 0, 0.3004]]}}, "notes_on_the_results": {"notes": ["The crystal's relaxation began in space group Immm with 10 atoms in the primitive cell, and didn't keep that symmetry.", "Through its 6 O, Mg1 shares edges with 11 Mg and 1 Fe, and corners with 4 Mg (Mg–O–Mg 179 to 180°) and 2 Fe. Through its 6 O, Mg2 shares edges with 8 Mg and 4 Fe, and corners with 6 Mg (Mg–O–Mg 177 to 180°). Through its 6 O, Fe shares edges with 10 Mg and 2 Fe, and corners with 4 Mg and 2 Fe (Fe–O–Fe 180°).", "Another structure of this formula, one from the Materials Project in space group Fddd, lies 3 meV per atom below the crystal, which counts as a tie, and has nearly the same volume.", "The lowest calculated mixture of competing phases rests on the fitted energy of Fe, with which that metal's compounds are usually off by 0.1 eV for each of its atoms, and seldom by over 0.3. Alloys and other metal-rich compounds of Fe are left out in r²SCAN+U, and one of them might lower the mixture.", "Occupations of the d shells' natural orbitals, out of 1 for each spin, with U = 2.5 eV on Fe: Fe, majority 1.00 × 4, 0.99 and minority 0.98, 0.13, 0.10, 0.05, 0.04.", "The electrons with a U may settle in several states, and this is the lowest that a search found in this cell. The orbitals with a U have less symmetry than the starting structure, and the atoms were free to follow."]}, "run_times": {"relaxation_and_ground_state": ["The learned potential PET-OMat, first guess at the structure, which DFT may not use (10 atoms): 10 s on 4 vCPUs (AMD EPYC).", "r²SCAN+U single point, 3 runs (10 atoms, 96 k-points, spin-polarised): 20 to 29 s each on 4 vCPUs (AMD EPYC), summing to 72 s.", "r²SCAN+U search for the lowest filling of the orbitals, 3 runs (spin-polarised, light settings): from 18 s (20 atoms, 20 k-points) to 69 s (10 atoms, 25 k-points) on 4 vCPUs (AMD EPYC), summing to 1.9 min.", "r²SCAN+U single point, 18 runs: from 9 s (10 atoms, 120 k-points, light settings) to 23 s (10 atoms, 120 k-points, spin-polarised) on 4 vCPUs (AMD EPYC), summing to 4.9 min.", "r²SCAN+U single point, 9 runs (spin-polarised, light settings): from 9 s (20 atoms, 60 k-points) to 17 s (40 atoms, 36 k-points) on 16 vCPUs (AMD EPYC), summing to 1.7 min.", "r²SCAN+U relaxation (10 atoms, 96 k-points, spin-polarised, 6 steps): 29 s on 4 vCPUs (AMD EPYC).", "r²SCAN+U relaxation, 4 runs (spin-polarised): from 14 s (10 atoms, 120 k-points, 4 steps) to 51 s (20 atoms, 260 k-points, 5 steps) on 16 vCPUs (AMD EPYC), summing to 1.8 min.", "r²SCAN+U single point with band energies, 2 runs (20 atoms, 260 k-points, spin-polarised): 24 s (bands at 43 k-points) and 31 s (bands at 193 k-points) on 16 vCPUs (AMD EPYC).", "Together these used 1.8 vCPU-hours."]}}